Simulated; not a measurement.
{"formula": "Sr2MgCu3Ga4", "space_group": "P-4m2", "property": "Bader charges", "method": {"name": "r²SCAN, with Bader's analysis of the density", "program": "our DFT code", "known_error": "In our tests on over 100 crystals, our DFT code's and VASP's mean charges of an element differed by 0.01 e in the median, and by about 0.3 e at most, in perchlorates, where our DFT code's match a calculation with all the electrons."}, "notes": ["Sites are numbered by element in the order of the structure's list, and are given only where an element's atoms differ by 0.05 e or more.", "A Bader charge is not an oxidation state: in a salt it's usually smaller, and in an alloy it also counts how the atoms share the space.", "Our own script averages the atoms' charges, and gives any maximum of the density on a bond between two like atoms of a non-metal or metalloid to those atoms.", "Electrons between the atoms, as in an electride, count as an atom's unless the density has a maximum there."], "structure": {"cell": {"a": 4.279, "c": 10.844}, "sites": [["Sr", "2g", 0, 0.5, 0.2608], ["Mg", "1a", 0, 0, 0], ["Cu", "1b", 0.5, 0.5, 0], ["Cu", "2g", 0, 0.5, 0.6213], ["Ga", "1c", 0.5, 0.5, 0.5], ["Ga", "1d", 0, 0, 0.5], ["Ga", "2g", 0, 0.5, 0.8529]], "relaxed_in": "r²SCAN", "starting_structure": "a calculated one from the Alexandria database"}, "values": {"mean_charges_e": {"Sr": 1.35, "Mg": 1.44, "Cu": -0.61, "Ga": -0.58}, "charges_of_unlike_sites_e": {"Cu1": -0.65, "Cu2": -0.59, "Ga1": -0.12, "Ga2": -0.11, "Ga3": -1.04}, "mean_basin_volumes_Å3": {"Sr": 18.8, "Mg": 7.4, "Cu": 19.8, "Ga": 23.5}}, "ground_state": {"method": "r²SCAN", "program": "our DFT code", "energy_above_hull_meV_per_atom": 103, "magnetic_order": "none"}, "run_times": {"this_property": ["Our DFT code, r²SCAN single point with Bader charges (10 atoms, 432 k-points): 68 s on 4 vCPUs (Intel Xeon)."]}}